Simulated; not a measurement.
{"formula": "Mg2GeS4", "space_group": "Pnma", "property": "point defect", "of": {"defect": "S on Ge's site"}, "method": {"name": "r²SCAN supercell at one k-point, searched from several starting structures in PBEsol, corrected for its size, and set against HSE06's band edges", "program": "VASP 6.6.1, with our DFT code for the band edges and the permittivity, and pydefect 0.10.1 for the correction", "known_error": "This sort of defect wasn't checked systematically, but donors' levels deeper than 0.1 eV were 0.4 eV from measured ones on average, and anion vacancies' 0.6 eV; formation energies were 0.5 eV off for Schottky and Frenkel pairs, nearly all in halides, and a like calculation of neutral oxygen vacancies was 0.8 eV off."}, "notes": ["Charges from +2 to −2 were calculated, in a supercell of 56 atoms whose images lie 9.6 Å apart. There, at one mean-value k-point, away from Γ, VASP relaxed 21 defect structures with PBEsol, and then, with r²SCAN, the best at each charge that the defect held. A relaxation stops, often at its first step in the second functional, once it is predicted to gain under 4 meV more in the first or 8 meV in the second, and that gain is counted. One that runs out of steps may have up to 50 meV left. The size correction (after Kumagai and Oba) uses a static permittivity of 8.8 to 10.0 by axis.", "The remaining notes are on the crystal's structure and ground state.", "The gap in r²SCAN is typically 20 to 30% too narrow, by our tests."], "caution": "Some of these results are doubtful; see the notes after them.", "values": {"host_band_gap_eV": 3.5, "stable_charges": [2, 0, -1, -2], "transition_levels": [{"charges": "+2/0", "above_valence_band_eV": 1.37, "below_conduction_band_eV": 2.12}, {"charges": "0/-1", "above_valence_band_eV": 2.29, "below_conduction_band_eV": 1.21}, {"charges": "-1/-2", "above_valence_band_eV": 2.56, "below_conduction_band_eV": 0.93}], "formation_energy_with_fermi_level_at_valence_band_top_eV": {"+2": -0.58, "+1": 0.98, "0": 2.17, "-1": 4.45, "-2": 7.02}, "formation_energy_with_fermi_level_in_mid_gap_eV": 2.17, "growth_for_these_energies": {"favours_the_defect": "most", "chemical_potentials_from_elements_at_0_K_eV": {"S": 0.0, "Ge": -1.47}, "in_equilibrium_with": ["elemental S", "solid MgS from the Materials Project"]}, "opposite_growth": {"chemical_potentials_from_elements_at_0_K_eV": {"S": -0.73, "Ge": 0.0}, "in_equilibrium_with": ["elemental Ge", "solid MgS from the Materials Project"], "adds_to_formation_energy_eV": 2.21}, "unpaired_electrons": {"+2": 0, "0": 0, "-1": 1, "-2": 0}, "capture_of_a_carrier": {"charge_before": 2, "captures": "electron", "zero_phonon_line_eV": 1.94, "relaxation_energy_eV": 1.0, "mean_phonon_energy_meV": 38, "huang_rhys_factor": 26.4, "classical_barrier_to_nonradiative_capture_eV": 0.22, "emission_peak_if_radiative_eV": 0.94, "emission_width_at_300_K_eV": 0.58}}, "structure": {"cell": {"a": 12.83, "b": 7.463, "c": 6.024}, "sites": [["Mg", "4a", 0, 0, 0], ["Mg", "4c", 0.2307, 0.25, 0.4957], ["Ge", "4c", 0.4107, 0.25, 0.913], ["S", "4c", 0.0685, 0.25, 0.744], ["S", "4c", 0.4075, 0.25, 0.2763], ["S", "8d", 0.167, 0.5179, 0.2492]], "relaxed_in": "r²SCAN", "starting_structure": "a calculated one from the Materials Project"}, "ground_state": {"method": "r²SCAN", "program": "our DFT code", "energy_above_hull_meV_per_atom": 0, "magnetic_order": "none"}, "notes_on_the_results": {"notes": ["Aligned by the mean electrostatic potential, HSE06's valence-band top lies 0.46 eV below r²SCAN's, and its conduction-band bottom 0.24 eV above r²SCAN's, whose gap is 2.80 eV with the supercell's settings. Unless it is said below, a deep level stays put while those edges move, so its depth changes by that edge's shift.", "The level (+2/0) takes more than one electron at once (negative U), and there the charge +1 lies 0.18 eV higher.", "At a charge of +2, it has 3 S at 2.06 Å, where Ge had 4 S at 2.19 to 2.23 Å (of which 1 S is now 3.21 Å away), and lies 1.0 Å off the site, and one S atom has moved 1.7 Å off its site, and two S have formed a bond of 2.04 Å. At a charge of 0, it has 3 S at 2.05 to 2.08 Å, where Ge had 4 S at 2.19 to 2.23 Å (of which 1 S is now 3.67 Å away), and lies 1.3 Å off the site. At a charge of −1, with one unpaired electron and 77% of the atoms' spin on three S, it has 3 S at 2.12 to 2.35 Å, where Ge had 4 S at 2.19 to 2.23 Å (of which 1 S is now 3.47 Å away), and lies 1.1 Å off the site. At a charge of −2, it has 3 S at 2.12 to 2.53 Å, where Ge had 4 S at 2.19 to 2.23 Å (of which 1 S is now 3.38 Å away), and lies 0.8 Å off the site.", "At a charge of +2 the defect can capture an electron from the conduction-band bottom, which frees 1.94 eV. The atoms then move, by 3.4 amu^½ Å in mass-weighted distance, and give 1.00 eV to phonons, so the emission peaks at 0.94 eV. Of that relaxation, 0.18 eV is the correction for the cell's size, mostly for the ions' polarisation beyond it. The motion and its forces are only those within the cell. By the forces that set off that motion, the phonons' mean energy is 38 meV, and so the Huang–Rhys factor is 26. That makes the band 0.46 eV wide at half its height in the cold, and 0.58 eV at 300 K. The two states' parabolas cross 0.22 eV up, which is the classical barrier to capture without light. Any error in HSE06's gap passes into these energies. This capture is at the level (+2/+1), 1.55 eV above the valence-band top and 1.94 eV below the conduction-band bottom. That isn't among the levels above, since the state at a charge of +1 misses being stable by 0.18 eV where it comes nearest. In that state, with one unpaired electron and 81% of the atoms' spin on two S, it has 2 S at 1.98 to 2.06 Å, where Ge had 4 S at 2.19 to 2.23 Å (of which 2 S are now 2.66 to 3.25 Å away), and lies 1.1 Å off the site, and one S atom has moved 1.6 Å off its site, and two S have formed a bond of 2.10 Å. Stiff modes rule the phonons' mean energy, so the Huang–Rhys factor is a lower bound. The electron is taken from its band's edge, though by this method it first traps itself in this crystal, by perhaps 0.16 eV, which would lower the zero-phonon line by as much. In our tests in GaN, this method's emission peaks were 0.15 to 0.9 eV too low.", "With the Fermi level less than 0.29 eV above the valence-band top its energy is below zero, so it would form until it had pushed the Fermi level back.", "Only the nearest neighbours are listed, so longer bonds may be left out. HSE06 often makes so wide a gap too narrow, by a few tenths of an eV or, in the widest, by over 2 eV, so levels may lie further from one edge or both than is given, and one just inside the true gap may be missed. The edges' error also passes into the formation energies of charged states, and of those with a shallow or localised carrier."]}, "run_times": {"this_property": ["Our DFT code, r²SCAN single point (28 atoms, 18 k-points): 12 s on 4 vCPUs (AMD EPYC).", "Our DFT code, HSE06 single point with band energies (28 atoms, 18 k-points, bands at 1 k-point): 98 s on 32 vCPUs (AMD EPYC).", "Our DFT code, r²SCAN single point with band energies (28 atoms, 32 k-points, bands at 4 k-points): 22 s on 4 vCPUs (AMD EPYC).", "Our DFT code, r²SCAN DFPT Γ-point phonons, permittivity and Born charges with their ground state (28 atoms, 36 k-points, further k-points of its own for the field's response): 2.9 min on 16 vCPUs (AMD EPYC).", "pydefect, finite-size charge corrections, 22 runs: 2 to 3 s each on 4 vCPUs (AMD EPYC), summing to 47 s.", "Its runs, timed or not, include those on the perfect crystal, and any on an element, but not those behind its hull of competing phases."]}}